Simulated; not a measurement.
{"formula": "MgZn2MnS4", "space_group": "I-42m", "property": "magnetic ordering temperature, exchange couplings and magnons", "method": {"name": "r²SCAN fit to collinear orders' energies, with a classical Monte Carlo", "program": "The DFT code and UppASD 6.0.2", "known_error": "On insulators in our tests, it came within a quarter of the measured ordering temperature for 8 of 17, and was mostly too high."}, "notes": ["These values belong to the calculated collinear order, which may well not be the real one, and another order would have others.", "The couplings are from the energies of collinear orders, with the relaxed crystal held. 12 runs were made, in cells of up to 32 atoms. The k-meshes have 16 to 36 points.", "The model leaves out anisotropy, which can hold a collinear order against a small gain.", "The Curie–Weiss temperature is much rougher than an ordering temperature, and can have the wrong sign where couplings compete.", "A coupling's neighbours are the number of such pairs that an atom of its first site has, on average.", "With the same couplings, quantum spins S would have mean-field and Curie–Weiss temperatures (S + 1)/S times as large as these classical ones.", "For Cr, Mn, Fe and Ni, r²SCAN's couplings are about 1.2 to 2.2 times too strong (judging by Alaei et al., arXiv:2504.15764). Classical spins order too low, which partly hides that in the temperature.", "The remaining notes are on the crystal's structure and ground state.", "r²SCAN can choose the wrong magnetic order, or give one to a crystal that really has none."], "caution": "Some of these results are doubtful; see the notes after them.", "structure": {"cell": {"a": 5.488, "c": 11.092}, "sites": [["Mg", "2a", 0, 0, 0], ["Zn", "4d", 0, 0.5, 0.25], ["Mn", "2b", 0, 0, 0.5], ["S", "8i", 0.2477, 0.2477, 0.3694]], "relaxed_in": "r²SCAN", "starting_structure": "a calculated one from the Alexandria database"}, "values": {"neel_temperature_K": null, "mean_field_temperature_K": null, "curie_weiss_temperature_K": -27, "model_keeps_the_order": false, "magnon_bandwidth_meV": null, "mean_spins_with_what_they_induce_μB": {"Mn": 5.0}, "chief_couplings": [{"pair": "Mn–Mn", "distance_Å": 5.49, "neighbours": 4, "spins": "half opposed", "J_meV": -0.55}, {"pair": "Mn–Mn", "distance_Å": 6.77, "neighbours": 8, "spins": "half opposed", "J_meV": -0.34}, {"pair": "Mn–Mn", "distance_Å": 7.76, "neighbours": 4, "spins": "opposed", "J_meV": -0.49}]}, "ground_state": {"method": "r²SCAN", "program": "dft", "energy_above_hull_meV_per_atom": 30, "magnetic_order": "antiferromagnetic"}, "notes_on_the_results": {"notes": ["They are fitted to E = −Σ J e·e over pairs of unit vectors, so a positive J favours parallel spins. There are 3 couplings, out to 7.8 Å, which take in those of longer bonds. The fit misses the energies by 0.02 meV per spin, where those energies span 4.4 meV per spin.", "All of one atom's couplings add up to: Mn +1.96 meV. In such a sum each counts as positive where it favours this order. In the model, parallel spins lie 4.4 meV per spin above this order, with the structure held.", "Cooled in UppASD, the model ends in a spiral or canted state, 0.15 meV per spin below this order. That gain is 13.2% of the cooled state's energy. In that state the Mn–Mn pairs at 6.77 Å that are parallel in this order have a mean cosine of −0.22, and the Mn–Mn pairs at 6.77 Å that are opposed in this order have a mean cosine of −0.22.", "In a classical Monte Carlo (UppASD) the cooled state orders at 4.5 K, against 8.6 K in mean field. Since that state isn't the collinear order that was calculated, neither of its temperatures is given as a value.", "The remaining notes are on the crystal's structure and ground state.", "Without a U, the gap in r²SCAN of a compound with moments on an open d shell can be several times too narrow."]}, "run_times": {"this_property": ["r²SCAN single point, 6 runs (16 atoms, spin-polarised): from 15 s (32 k-points) to 26 s (36 k-points) on 4 vCPUs (AMD EPYC), summing to 2.1 min.", "r²SCAN single point, 6 runs (32 atoms, spin-polarised): from 18 s to 28 s (both of those: 25 k-points) on 16 vCPUs (AMD EPYC), summing to 2.3 min.", "UppASD, classical Heisenberg Monte Carlo temperature scan with the model's ground state (2 spins and 16 couplings per cell, supercells of some thousands of spins): 28 s on 16 vCPUs (AMD EPYC).", "Together these used 52 vCPU-minutes."]}}